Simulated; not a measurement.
{"formula": "NiIr2Pt", "space_group": "P4mm", "property": "Mössbauer parameters", "of": {"nucleus": "193Ir"}, "method": {"name": "r²SCAN", "program": "dft", "known_error": "These runs use the DFT code's usual PAW data, as the ground state did."}, "notes": ["The hyperfine field rests on the calculated magnetic order, leaves out its orbital and dipolar parts, which can be as large, and isn't given as a value. It has hardly been tested at this nucleus, and may be several times off.", "Spin–orbit coupling is left out, which can move the gradients at and beside Ir and Pt. In our tests it moved some heavy elements' by next to nothing, and Bi's in Bi₂Se₃ by over half.", "The gradients are those of the magnetic state, whose order, uneven filling of the orbitals or slight distortion can give a site a gradient or an asymmetry that the structure's symmetry forbids.", "The line was fitted to shifts from −2.26 to +0.26 mm/s, so one outside that range may be further off."], "caution": "Some of these results are doubtful; see the notes after them.", "values": {"sites": {"Ir1": {"isomer_shift_mm_per_s": -0.09, "quadrupole_splitting_mm_per_s": -0.06, "Vzz_1e21_V_per_m2": -0.42, "asymmetry": 0, "Vzz_axis": "along c", "contact_hyperfine_field_T": null}, "Ir2": {"isomer_shift_mm_per_s": 0.36, "quadrupole_splitting_mm_per_s": 0.28, "Vzz_1e21_V_per_m2": 1.83, "asymmetry": 0, "Vzz_axis": "along c", "contact_hyperfine_field_T": null}}, "mean_isomer_shift_mm_per_s": 0.13}, "structure": {"cell": {"a": 2.714, "c": 7.393}, "sites": [["Ni", "1a", 0, 0, 0], ["Ir", "1a", 0, 0, 0.4843], ["Ir", "1b", 0.5, 0.5, 0.2335], ["Pt", "1b", 0.5, 0.5, 0.7568]], "relaxed_in": "r²SCAN", "starting_structure": "a calculated one from the Alexandria database"}, "ground_state": {"method": "r²SCAN", "program": "dft", "energy_above_hull_meV_per_atom": 64, "magnetic_order": "antiferromagnetic", "kind_of_order_is_decided_in_this_method": false}, "notes_on_the_results": {"notes": ["The parameters are for atoms at rest. Velocities are for the γ ray of 73 keV. The splitting has the sign of eQVzz, for the ground level's tabulated quadrupole moment Q of +751 mb (Stone, IAEA, INDC(NDS)-0833, 2021). A site's number counts its element's sites in the structure's order.", "At Ir1, a coarser mesh of k-points changes the quadrupole splitting by 0.01 mm/s.", "At Ir1 the calculation gives a contact hyperfine field of size 11.8 T.", "At Ir2, a coarser mesh of k-points changes the quadrupole splitting by 0.02 mm/s.", "At Ir2 the calculation gives a contact hyperfine field of zero.", "By Löwdin's projections in the DFT code, Ir1's d orbitals hold 7.88 electrons, and dxy + dx²−y² − (dxz + dyz)/2 − dz² is −0.03, with z along the axis of Vzz; Ir2's d orbitals hold 7.88 electrons, and dxy + dx²−y² − (dxz + dyz)/2 − dz² is −0.05, with z along the axis of Vzz. These counts move charge from anions to cations, so they compare only between sites with like neighbours, and to about 0.03 electron. A positive imbalance makes Vzz more positive, but uneven p orbitals, which aren't counted, often outweigh it.", "The isomer shift is against Ir metal, from the density at the nucleus by a straight line that is fitted to the measured shifts of 7 sites. So few sites make the known error itself unsure, and five of them are complex ions, which we calculated in salts of our own choice.", "The remaining notes are on the crystal's structure and ground state.", "The magnetic order is undecided, since the lowest states are too close to rank with confidence. DFT often gives a metal weak moments that the real one lacks, so this one's may not be real."]}, "run_times": {"this_property": ["r²SCAN single point with electric field gradients (8 atoms, 3,584 k-points, spin-polarised): 3.4 min on 16 vCPUs (Intel Xeon).", "r²SCAN single point with electric field gradients on a coarser k-mesh as a check (8 atoms, 1,690 k-points, spin-polarised): 3.2 min on 4 vCPUs (Intel Xeon).", "r²SCAN single point (8 atoms, 1,944 k-points, spin-polarised): 62 s on 16 vCPUs (AMD EPYC).", "Together these used 83 vCPU-minutes."]}}